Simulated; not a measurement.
{"formula": "Hf2TiPt9", "space_group": "P4/mmm", "property": "optical response and colour of a metal", "method": {"name": "r²SCAN", "program": "dft", "known_error": "In our tests on 21 metals, its reflectance near 633 nm missed the measured one by 4 percentage points in the median, but by 19 to 28 in copper, TiN and AuAl₂, and in an earlier test by 38 in VN."}, "notes": ["The spectrum is that of independent particles, without local fields or spin–orbit coupling. The free electrons' damping isn't calculated, but taken as 0.1 eV. The transitions between bands are smeared by 0.1 eV, and their lifetimes, which would smooth peaks and dips, are left out.", "A reflectance is a flat surface's at normal incidence, and the colour is that of its mirror reflection in daylight. They and ε are means over polarisations. The film is free-standing and has that mean ε, and the sunlight is AM1.5G. The sphere is far smaller than the wavelength, and a value for a range is a mean over photon energy.", "The lowest plasmon is taken as the first energy at which ε₁ rises through zero with an ε₂ under 2, or under 5 if that zero is sharp."], "structure": {"cell": {"a": 3.979, "c": 11.937}, "sites": [["Hf", "2g", 0, 0, 0.3307], ["Ti", "1a", 0, 0, 0], ["Pt", "1c", 0.5, 0.5, 0], ["Pt", "2e", 0, 0.5, 0.5], ["Pt", "2h", 0.5, 0.5, 0.331], ["Pt", "4i", 0, 0.5, 0.1615]], "relaxed_in": "r²SCAN", "starting_structure": "a calculated one from the Alexandria database"}, "values": {"unscreened_plasma_energy_of_free_electrons_eV": 1.97, "least_unscreened_plasma_energy_over_polarisations_eV": 1.74, "polarisation_of_plasmon_and_onset": "across c", "lowest_plasmon_eV": null, "interband_onset_eV": null, "reflectance_percent": {"450 nm": 58, "550 nm": 59, "633 nm": 60, "650 nm": 59}, "permittivity_at_633_nm": {"ε1": 22, "ε2": 39}, "interband_ε2": {"0.5 eV": 18, "0.75 eV": 12, "1 eV": 19, "1.25 eV": 26, "1.5 eV": 27, "2 eV": 38, "3 eV": 30, "5 eV": 10}, "colour_CIELAB": {"L*": 81, "a*": 0, "b*": 0, "C*": 0}, "sunlight_absorbed_by_an_opaque_piece_percent": 43, "daylight_through_a_10_nm_film_percent": 11, "width_of_hyperbolic_range_eV": 0.0, "absorption_of_a_small_sphere_in_water_um2_per_um3": {"400 to 700 nm": 6.8, "700 to 1350 nm": 1.9}, "mean_interband_ε2_from_800_to_2500_nm": 20}, "ground_state": {"method": "r²SCAN", "program": "dft", "energy_above_hull_meV_per_atom": 8, "magnetic_order": "none"}, "notes_on_the_results": {"notes": ["The free electrons' plasma energy is 1.97 eV (2.1 across c and 1.7 along c). The plasmon is given for light polarised across c, where the crystal conducts best. That polarisation's ε₁ first rises through zero at 0.28 eV, but with an ε₂ of 27 that is too damped to count as a plasmon. That polarisation has no plasmon up to 24 eV.", "Up to 8 eV, the mean ε₂ of the transitions between bands has a local peak of 39 at 2.0 eV. For light polarised across c, the ε₂ of the transitions between bands is already over 1 at 0.3 eV, the lowest energy that is looked at, so no onset is given.", "The absorption of a small sphere of it in water has no strong, clear peak between 0.5 and 5 eV, but rises to 51 μm² per μm³ by 5 eV. The sphere's plasmon needs ε₁ near −3.5 and a small ε₂.", "From 2.99 eV to 3.24 eV, ε₁ is negative for one polarisation and positive for another. But to count as hyperbolic it has to be larger in size than ε₂ in both, and no such range is 0.05 eV wide. Within that stretch it comes nearest at 3.20 eV, where ε is −1.2 + 28i across c and 1.3 + 31i along c."]}, "run_times": {"this_property": ["r²SCAN single point with independent-particle optics (12 atoms, 324 k-points, 162-point k-mesh for the optics, 233 bands, k·p interpolation between the k-points): 5.1 min on 4 vCPUs (AMD EPYC)."]}}